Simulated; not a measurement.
{"formula": "CaMnO2", "space_group": "R-3m", "property": "infrared spectrum", "method": {"name": "r²SCAN+U (U = 1.7 eV on Mn), from the harmonic vibrations at Γ and the Born charges, with those charges from Berry phases, and with the electronic permittivity in HSE06", "program": "dft", "known_error": "In our tests of r²SCAN on 200 measured infrared and Raman lines of 41 crystals, half of the frequencies were within 1.6% and nine in ten within 7%, soft ones worst, but no intensity was compared with a measurement; none of those tests was on a magnet."}, "notes": ["By symmetry, the optical modes are A1g + Eg, seen in Raman spectra alone; and 2A2u + 2Eu, seen in infrared spectra alone.", "Only a few kinds of bond are examined in naming a mode's motion, so it may also stretch others.", "The magnetic order has less symmetry than the atoms, and the modes are averaged over its domains, so any splitting that it causes is left out.", "The lines are at their harmonic, transverse frequencies. Stability away from Γ wasn't calculated. Intensities are areas, averaged over directions and for a mole of the formula as it's written. A relative one has the largest as 100, and is null where symmetry forbids the line. Brackets give the direction of the field that is absorbed. Only the main shares of the kinetic energy are given.", "The remaining notes are on the crystal's structure and ground state.", "In our tests on oxides of divalent Mn or Ni, the gap in r²SCAN with a U was mostly too narrow, by up to 1.8 eV.", "r²SCAN+U can choose the wrong magnetic order, or give one to a crystal that really has none."], "caution": "Some of these results are doubtful; see the notes after them.", "values": {"infrared_active_lines": 4, "strongest_line_cm-1": 290, "its_intensity_km_per_mol": 1666, "total_intensity_km_per_mol": 2763, "highest_polar_longitudinal_frequency_cm-1": 571, "lines": [{"frequency_cm-1": 138, "symmetry": "Eu (⊥ c)", "relative_intensity": 12, "raman_active": false, "kinetic_energy": "Mn 56%, Ca 33%"}, {"frequency_cm-1": 264, "symmetry": "A2u (∥ c)", "relative_intensity": 43, "raman_active": false, "kinetic_energy": "O 68%, Mn 32%", "motion": "stretches Mn–O"}, {"frequency_cm-1": 290, "symmetry": "Eu (⊥ c)", "relative_intensity": 100, "raman_active": false, "kinetic_energy": "O 63%, Ca 36%", "motion": "stretches Ca–O"}, {"frequency_cm-1": 300, "symmetry": "Eg", "relative_intensity": null, "raman_active": true, "kinetic_energy": "O 100%", "motion": "stretches Mn–O and Ca–O"}, {"frequency_cm-1": 347, "symmetry": "A2u (∥ c)", "relative_intensity": 11, "raman_active": false, "kinetic_energy": "Ca 68%, Mn 25%"}, {"frequency_cm-1": 492, "symmetry": "A1g", "relative_intensity": null, "raman_active": true, "kinetic_energy": "O 100%"}]}, "structure": {"cell": {"a": 3.277, "c": 15.836}, "sites": [["Ca", "3a", 0, 0, 0], ["Mn", "3b", 0, 0, 0.5], ["O", "6c", 0, 0, 0.2457]], "relaxed_in": "r²SCAN+U (U = 1.7 eV on Mn)", "starting_structure": "a calculated one from the Materials Project"}, "ground_state": {"method": "r²SCAN+U", "program": "dft", "energy_above_hull_meV_per_atom": 23, "magnetic_order": "antiferromagnetic"}, "notes_on_the_results": {"notes": ["Those differ slightly, which adds to the error of any difference between the runs, and can by itself fail a check.", "The field's k-mesh was a little too coarse. So HSE06's response is corrected by half of the change that PBEsol+U shows from that mesh to a converged one, since HSE06's electronic permittivity changed by about that share in our tests. Uncorrected, the mean electronic permittivity is 3.82. In our tests HSE06's electronic permittivity was 5% below the measured one in MnO, and 7 to 25% below PBEsol+U's in four oxides.", "The Born charges, as means over directions and each element's atoms, are 2.43 for Ca, 2.30 for Mn and −2.37 for O.", "The remaining notes are on the crystal's structure and ground state.", "In its magnetic order, a distortion shifts atoms by up to 0.02 Å, which is averaged out in the structure that is given."]}, "run_times": {"this_property": ["r²SCAN+U finite-difference Γ-point phonons with their ground state (16 atoms, 48 k-points, spin-polarised): 2.5 min on 16 vCPUs (Intel Xeon).", "r²SCAN+U single point with Berry-phase polarisation (16 atoms, 4×4×4 k-mesh, spin-polarised): 29 s on 4 vCPUs (Intel Xeon).", "r²SCAN+U single point with Berry-phase polarisation, 12 runs (16 atoms, 4×4×4 k-mesh, spin-polarised): 11 to 39 s each on 16 vCPUs, summing to 4.4 min.", "HSE06 single point (16 atoms, 16 k-points, spin-polarised): 30 s on 16 vCPUs (Intel Xeon).", "HSE06 DFPT permittivity and Born charges with their ground state (16 atoms, 16 k-points, spin-polarised): 24 min on 16 vCPUs (Intel Xeon).", "PBEsol+U single point (16 atoms, 48 k-points, spin-polarised): 24 s on 4 vCPUs (Intel Xeon).", "PBEsol+U single point (16 atoms, 216 k-points, spin-polarised): 7 s on 16 vCPUs (AMD EPYC).", "PBEsol+U single point with band energies, 2 runs (16 atoms, 216 k-points, spin-polarised): 16 s (bands at 10 k-points) and 37 s (bands at 104 k-points) on 16 vCPUs (Intel Xeon).", "PBEsol+U DFPT permittivity and Born charges with their ground state (16 atoms, 16 k-points, spin-polarised): 53 s on 16 vCPUs (Intel Xeon).", "PBEsol+U DFPT permittivity and Born charges with their ground state (16 atoms, 80 k-points, further k-points of its own for the field's response, spin-polarised): 20 s on 16 vCPUs (AMD EPYC).", "Together these used 9.0 vCPU-hours."]}}